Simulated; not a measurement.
{"formula": "CuCo3Pd2Se8", "space_group": "R3m", "property": "Bader charges", "method": {"name": "r²SCAN, with Bader's analysis of the density", "program": "our DFT code", "known_error": "In our tests on over 100 crystals, our DFT code's and VASP's mean charges of an element differed by 0.01 e in the median, and by about 0.3 e at most, in perchlorates, where our DFT code's match a calculation with all the electrons."}, "notes": ["Sites are numbered by element in the order of the structure's list, and are given only where an element's atoms differ by 0.05 e or more.", "A Bader charge is not an oxidation state: in a salt it's usually smaller, and in an alloy it also counts how the atoms share the space.", "Our own script averages the atoms' charges, and gives any maximum of the density on a bond between two like atoms of a non-metal or metalloid to those atoms.", "Electrons between the atoms, as in an electride, count as an atom's unless the density has a maximum there."], "structure": {"cell": {"a": 7.071, "c": 18.009}, "sites": [["Cu", "3a", 0, 0, 0], ["Co", "9b", 0.1664, 0.8336, 0.2052], ["Pd", "3a", 0, 0, 0.3716], ["Pd", "3a", 0, 0, 0.7437], ["Se", "3a", 0, 0, 0.1339], ["Se", "3a", 0, 0, 0.6072], ["Se", "9b", 0.1516, 0.8484, 0.4649], ["Se", "9b", 0.1788, 0.8212, 0.9462]], "relaxed_in": "r²SCAN", "starting_structure": "a calculated one from the Alexandria database"}, "values": {"mean_charges_e": {"Cu": 0.46, "Co": 0.58, "Pd": 0.19, "Se": -0.32}, "charges_of_unlike_sites_e": {"Pd1": 0.27, "Pd2": 0.12, "Se1": -0.44, "Se2": -0.34, "Se3": -0.24, "Se4": -0.36}, "mean_basin_volumes_Å3": {"Cu": 15.2, "Co": 10.3, "Pd": 18.6, "Se": 22.1}}, "ground_state": {"method": "r²SCAN", "program": "our DFT code", "energy_above_hull_meV_per_atom": 16, "magnetic_order": "none"}, "run_times": {"this_property": ["Our DFT code, r²SCAN single point with Bader charges (14 atoms, 7×7×7 k-mesh): 78 s on 4 vCPUs (Intel Xeon)."]}}